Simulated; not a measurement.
{"formula": "K2ReCl6", "space_group": "Fm-3m", "property": "band gap and magnetic moments under pressure", "method": {"name": "r²SCAN+rVV10, from cells of slightly less and more volume with the shape and atoms relaxed, at 0 K", "program": "dft", "known_error": "In our tests of r²SCAN on nine mostly stiff crystals without moments, the gap's dE/d ln V was on average 1.0 eV from the measured one and its dE/dP 7 meV per GPa, though a soft crystal's error per GPa can be many times that, and those tests say nothing of a magnet's slopes."}, "notes": ["The slopes leave out spin–orbit coupling, which can change them.", "The remaining notes are on the crystal's structure and ground state.", "Without a U, the gap in r²SCAN+rVV10 of a compound with moments on an open d shell can be several times too narrow.", "The magnetic orders were compared without spin–orbit coupling, which is strong on Re, and can change which is lowest.", "r²SCAN+rVV10 can choose the wrong magnetic order, or give one to a crystal that really has none."], "caution": "Some of these results are doubtful; see the notes after them.", "structure": {"cell": {"a": 9.73}, "sites": [["K", "8c", 0.25, 0.25, 0.25], ["Re", "4a", 0, 0, 0], ["Cl", "24e", 0.2424, 0, 0]], "relaxed_in": "r²SCAN+rVV10", "starting_structure": "a measured one from the Crystallography Open Database"}, "values": {"gap_slope_with_pressure_meV_per_GPa": -92.5, "gap_slope_with_log_volume_eV": 1.89, "least_direct_gap_slope_with_log_volume_eV": 1.37, "log_moment_slope_with_log_volume": 0.09, "hydrostatic_bulk_modulus_GPa": 20.5}, "measured": ["Measured: bulk modulus 16.1 GPa."], "ground_state": {"method": "r²SCAN+rVV10", "program": "dft", "energy_above_hull_meV_per_atom": 0, "band_gap_eV": 1.64, "band_gap_with_spin_orbit_eV": 1.64, "magnetic_order": "antiferromagnetic"}, "notes_on_the_results": {"notes": ["With 2% less and more volume (steps of 0.02 in ln V), and the shape and atoms relaxed, in the same magnetic order, the pressure changes by +0.44 and −0.38 GPa, which is a bulk modulus of 20.5 GPa.", "The r²SCAN+rVV10 gap changes by −39 meV when squeezed and by +37 meV when stretched, so dE/d ln V is 1.89 eV and dE/dP is −92.5 meV per GPa.", "The least direct gap changes by −28 meV when squeezed and by +26 meV when stretched, so its dE/d ln V is 1.37 eV and its dE/dP is −67.1 meV per GPa.", "The integral of the spin density's size, which is 0.36 μB per atom, changes by −0.18% when squeezed and by +0.17% when stretched, so d ln m/d ln V is 0.09.", "Its elastic constants didn't settle whether the structure is mechanically stable, and these results are for it with its symmetry kept."]}, "run_times": {"this_property": ["r²SCAN+rVV10 relaxation in a fixed cell, 7 runs (18 atoms, 96 k-points, spin-polarised): from 13 s to 17 s (both of those: 2 steps) on 16 vCPUs (AMD EPYC), summing to 1.8 min.", "r²SCAN+rVV10 single point with band energies, 3 runs (18 atoms, 96 k-points, bands at 22 k-points, spin-polarised): 14 to 17 s each on 16 vCPUs (AMD EPYC), summing to 47 s.", "Together these used 41 vCPU-minutes."]}}